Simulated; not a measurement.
{"formula": "C9H15GdO12", "space_group": "Cc", "property": "Mössbauer parameters", "of": {"nucleus": "155Gd"}, "method": {"name": "r²SCAN+rVV10", "program": "dft", "known_error": "In our tests its isomer shifts missed 17 measured ones by 0.02 mm/s on average, of a range of 0.7."}, "notes": ["The parameters are for atoms at rest. Velocities are for the γ ray of 86.5 keV. The coupling is eQVzz, for the ground level's tabulated quadrupole moment Q of +1270 mb (Stone, IAEA, INDC(NDS)-0833, 2021).", "The isomer shift is against a source in SmPd₃, from the density at the nucleus by a straight line that is fitted to the measured shifts of 17 sites. Thirteen of those sites are in closely related silicides, and none is in an oxide. In our tests on three metals, Vzz was 0.4 to 1.6 times the measured one.", "Spin–orbit coupling is left out, which can move the gradients at and beside Gd. In our tests it moved some heavy elements' by next to nothing, and Bi's in Bi₂Se₃ by over half.", "The gradients are those of the magnetic state, whose order, uneven filling of the orbitals or slight distortion can give a site a gradient or an asymmetry that the structure's symmetry forbids.", "The remaining notes are on the crystal's structure and ground state.", "The gap in r²SCAN+rVV10 is typically 20 to 30% too narrow, by our tests.", "r²SCAN+rVV10 can choose the wrong magnetic order, or give one to a crystal that really has none."], "caution": "The crystal's structure or ground state is in some doubt; see the notes after the results.", "structure": {"cell": {"a": 11.049, "b": 17.7, "c": 7.022, "beta": 117.61}, "sites": [["Gd", "4a", 0.0006, 0.1679, -0.0012], ["H", "4a", 0.03, 0.0618, 0.3619], ["H", "4a", 0.1278, 0.2261, 0.723], ["H", "4a", 0.1552, 0.138, 0.7609], ["H", "4a", 0.1966, 0.1352, 0.47], ["H", "4a", 0.2385, 0.4914, 0.2981], ["H", "4a", 0.2423, 0.2168, 0.4515], ["H", "4a", 0.2824, 0.2481, 0.0891], ["H", "4a", 0.3543, 0.3985, 0.0473], ["H", "4a", 0.3435, 0.2913, 0.7369], ["H", "4a", 0.3795, 0.1103, 0.856], ["H", "4a", 0.3751, 0.4137, 0.7296], ["H", "4a", 0.3865, 0.1315, 0.356], ["H", "4a", 0.4295, 0.2208, 0.1396], ["H", "4a", 0.4355, 0.4695, 0.1838], ["H", "4a", 0.4628, 0.2323, 0.8178], ["C", "4a", 0.0667, 0.4407, 0.5834], ["C", "4a", 0.0699, 0.4227, 0.0885], ["C", "4a", 0.1346, 0.4917, 0.1693], ["C", "4a", 0.1347, 0.3661, 0.6564], ["C", "4a", 0.1471, 0.3504, 0.1778], ["C", "4a", 0.2224, 0.0091, 0.1615], ["C", "4a", 0.3663, 0.0104, 0.3394], ["C", "4a", 0.4325, 0.0577, 0.9208], ["C", "4a", 0.4361, 0.0781, 0.4219], ["O", "4a", 0.0647, 0.3071, 0.5792], ["O", "4a", 0.1003, 0.2911, 0.0678], ["O", "4a", 0.1528, 0.1853, 0.8306], ["O", "4a", 0.1638, 0.0706, 0.0864], ["O", "4a", 0.1673, 0.0551, 0.5944], ["O", "4a", 0.1696, 0.1802, 0.3795], ["O", "4a", 0.2548, 0.3532, 0.354], ["O", "4a", 0.2605, 0.364, 0.7905], ["O", "4a", 0.3786, 0.253, 0.19], ["O", "4a", 0.3968, 0.2587, 0.6889], ["O", "4a", 0.4211, 0.4153, 0.1903], ["O", "4a", 0.4543, 0.4306, 0.7126]], "relaxed_in": "r²SCAN+rVV10", "starting_structure": "a measured one from the Crystallography Open Database"}, "values": {"sites": {"Gd": {"isomer_shift_mm_per_s": 0.63, "quadrupole_coupling_mm_per_s": 2.37, "Vzz_1e21_V_per_m2": 5.38, "asymmetry": 0.33, "Vzz_axis": "at 79° to its shortest bond (to O)"}}}, "ground_state": {"method": "r²SCAN+rVV10", "program": "dft", "energy_above_hull_meV_per_atom": 69, "magnetic_order": "ferromagnetic", "kind_of_order_is_decided_in_this_method": false}, "notes_on_the_results": {"notes": ["No hyperfine field is given, since in our tests at Eu and Gd its contact part was 3 to 8 times the whole measured field.", "The remaining notes are on the crystal's structure and ground state.", "The magnetic order is undecided, since the lowest states are too close to rank with confidence."]}, "run_times": {"this_property": ["r²SCAN+rVV10 single point with electric field gradients (74 atoms, 72 k-points, spin-polarised): 3.7 min on 16 vCPUs (AMD EPYC)."]}}